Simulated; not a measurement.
{"formula": "BaSiO3", "space_group": "P2_12_12_1", "property": "dielectric response", "method": {"name": "r²SCAN perturbation theory, at 0 K", "program": "dft", "known_error": "In our tests against measurements, in r²SCAN, electronic permittivities of main-group and closed-shell compounds were typically 4% too high (65 crystals), and static ones under 20 were 4% off (85, mostly measured at room temperature)."}, "notes": ["The indices and the reflectance, at normal incidence, hold well below the gap and above the vibrations, and the polarisability is by Clausius and Mossotti's relation. A single permittivity is a mean over directions, and the single index and the reflectance follow from the mean electronic permittivity. The principal indices are listed lowest first, and the birefringence is their spread.", "Tensors have x along a and y in the plane of a and b, and a Born tensor is that of the atom at its site's listed position, with a row for each direction of the field. An element's sites are numbered in the structure's order.", "The listed frequencies are harmonic, at Γ and transverse, with each degenerate set given once. Stability away from Γ wasn't calculated.", "The static permittivity is for a cell that keeps its shape, so it leaves out any part from a piezoelectric strain.", "The remaining notes are on the crystal's structure and ground state.", "A real form can lie above another if it is made at high pressure or temperature. DFT can also misrank two forms, as r²SCAN puts rutile above anatase, and hcp Co above bcc.", "The gap in r²SCAN is typically 20 to 30% too narrow, by our tests."], "values": {"static_permittivity": 12.3, "electronic_permittivity": 2.84, "ionic_permittivity": 9.42, "refractive_index": 1.69, "principal_refractive_indices": [1.683, 1.687, 1.688], "birefringence": 0.005, "reflectance_below_the_gap": 0.065, "electronic_polarisability_Å3_per_formula_unit": 7.3, "static_permittivity_tensor": [[10.5, 0, 0], [0, 10.3, 0], [0, 0, 16.0]], "electronic_permittivity_tensor": [[2.85, 0, 0], [0, 2.83, 0], [0, 0, 2.85]], "born_charges_e": [{"site": "Ba", "mean": 2.65, "tensor": [[2.77, -0.01, 0], [-0.01, 2.59, 0.12], [0.03, 0.17, 2.59]]}, {"site": "Si", "mean": 2.98, "tensor": [[3.01, 0, 0.1], [0.16, 2.99, 0.01], [-0.24, 0.17, 2.96]]}, {"site": "O1", "mean": -1.87, "tensor": [[-2.31, 0.26, 0.64], [0.26, -1.46, -0.19], [0.54, -0.1, -1.83]]}, {"site": "O2", "mean": -1.89, "tensor": [[-1.85, -0.14, 0], [-0.19, -2.26, 0.15], [0.07, 0.16, -1.55]]}, {"site": "O3", "mean": -1.88, "tensor": [[-1.62, 0.1, 0.08], [0.08, -1.86, -0.12], [0.15, -0.18, -2.17]]}], "infrared_active_frequencies_cm-1": [41, 52, 70, 71, 85, 99, 108, 123, 127, 132, 143, 152, 175, 185, 195, 256, 257, 257, 301, 308, 358, 395, 402, 408, 412, 498, 516, 522, 530, 534, 597, 734, 743, 889, 890, 902, 966, 977, 991, 1006, 1016, 1036], "permittivity_that_each_adds": [1.66, 0.59, 0.34, 0.1, 0.09, 1.58, 0.35, 1.28, 0.83, 0.08, 0.21, 0.41, 0.31, 0.09, 0.21, 0.0, 0.07, 0.0, 0.0, 0.0, 0.06, 0.18, 0.1, 0.02, 0.07, 0.17, 0.07, 0.0, 0.01, 0.0, 0.04, 0.04, 0.0, 0.05, 0.12, 0.01, 0.01, 0.07, 0.14, 0.03, 0.0, 0.01], "other_optical_frequencies_cm-1": [50, 63, 82, 118, 148, 180, 225, 357, 392, 407, 488, 594, 890, 963, 998], "highest_polar_longitudinal_frequency_cm-1": 1080}, "measured": ["Measured: refractive index 1.67.", "Measured: static permittivity 11.1 (polycrystal, 92.4% dense, Hakki-Coleman resonator)."], "structure": {"cell": {"a": 4.589, "b": 5.617, "c": 12.473}, "sites": [["Ba", "4a", 0.2292, 0.1868, 0.1425], ["Si", "4a", 0.176, 0.8005, 0.9266], ["O", "4a", 0.177, 0.28, 0.5433], ["O", "4a", 0.2413, 0.0762, 0.9041], ["O", "4a", 0.2435, 0.6142, 0.8328]], "relaxed_in": "r²SCAN", "starting_structure": "a calculated one from the Materials Project"}, "ground_state": {"method": "r²SCAN", "program": "dft", "energy_above_hull_meV_per_atom": 15, "magnetic_order": "none"}, "notes_on_the_results": {"notes": ["Of the 9.42 that the ions add to the mean permittivity, 1.66 comes from the vibration at 41 cm⁻¹ (kinetic energy 59% Ba, 26% O and 15% Si), 1.58 from that at 99 cm⁻¹ (56% O, 30% Ba and 14% Si) and 1.28 from that at 123 cm⁻¹ (43% Ba, 41% O and 16% Si). The polar vibrations' mean frequency, weighted by what each adds and taken over inverse squares, is 74 cm⁻¹.", "The lowest optical vibration's kinetic energy is 59% Ba, 26% O and 15% Si, and the highest one's 61% O and 39% Si.", "The remaining notes are on the crystal's structure and ground state.", "The crystal lies 15 meV per atom above another structure of this formula, one from the Materials Project in space group C2/c."]}, "run_times": {"this_property": ["r²SCAN DFPT Γ-point phonons, permittivity and Born charges with their ground state (20 atoms, 32 k-points): 8.9 min on 16 vCPUs (AMD EPYC)."]}}